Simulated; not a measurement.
{"formula": "Ba2BiAlS5", "space_group": "Cmc2_1", "property": "electronic permittivity and Born charges", "method": {"name": "HSE06 perturbation theory, with the ions held, on the structure from r²SCAN+rVV10", "program": "dft", "known_error": "In our tests of HSE06 on 19 crystals without moments, the electronic permittivity was typically 2% from the measured one, and at worst 35% too low."}, "notes": ["The indices and the reflectance, at normal incidence, hold well below the gap and above the vibrations, and the polarisability is by Clausius and Mossotti's relation. A single permittivity is a mean over directions, and the single index and the reflectance follow from the mean electronic permittivity. The principal indices are listed lowest first, and the birefringence is their spread.", "Tensors have x along a and y in the plane of a and b, and a Born tensor is that of the atom at its site's listed position, with a row for each direction of the field. An element's sites are numbered in the structure's order.", "The structure's stability wasn't tested in HSE06.", "The values leave out spin–orbit coupling.", "The remaining notes are on the crystal's structure and ground state.", "Without spin–orbit coupling, the gap in r²SCAN+rVV10 of a compound of Pb, Bi or Po can be far wider than the real one, as it is in PbTe and Bi₂Te₃.", "With spin–orbit coupling a gap in r²SCAN+rVV10 is usually too narrow, so it needn't be nearer the real one than the gap without."], "caution": "Some of these results are doubtful; see the notes after them.", "values": {"electronic_permittivity": 5.65, "refractive_index": 2.38, "principal_refractive_indices": [2.28, 2.349, 2.499], "birefringence": 0.219, "reflectance_below_the_gap": 0.166, "electronic_polarisability_Å3_per_formula_unit": 34.6, "electronic_permittivity_tensor": [[6.24, 0, 0], [0, 5.52, 0], [0, 0, 5.2]], "born_charges_e": [{"site": "Ba1", "mean": 2.77, "tensor": [[2.46, 0, 0], [0, 2.71, 0.35], [0, 0.54, 3.15]]}, {"site": "Ba2", "mean": 2.8, "tensor": [[2.67, 0, 0], [0, 2.88, -0.28], [0, 0.26, 2.85]]}, {"site": "Bi", "mean": 4.27, "tensor": [[5.97, 0, 0], [0, 3.75, -0.52], [0, -0.45, 3.1]]}, {"site": "Al", "mean": 2.42, "tensor": [[2.99, 0, 0], [0, 2.51, 0.17], [0, 0.57, 1.78]]}, {"site": "S1", "mean": -2.25, "tensor": [[-2.72, 0, 0], [0, -2.63, 0.04], [0, 0.01, -1.39]]}, {"site": "S2", "mean": -2.78, "tensor": [[-4.2, 0, 0], [0, -1.35, 0.17], [0, 0.08, -2.79]]}, {"site": "S3", "mean": -2.72, "tensor": [[-3.31, 0, 0], [0, -2.26, -0.3], [0, -0.44, -2.59]]}, {"site": "S4", "mean": -2.37, "tensor": [[-1.88, 0, 0], [0, -3.08, -0.25], [0, -0.06, -2.15]]}, {"site": "S5", "mean": -2.16, "tensor": [[-1.98, 0, 0], [0, -2.52, -0.05], [0, 0.14, -1.97]]}]}, "structure": {"cell": {"a": 4.065, "b": 17.929, "c": 13.096}, "sites": [["Ba", "4a", 0, 0.1133, 0], ["Ba", "4a", 0, 0.1317, 0.3543], ["Bi", "4a", 0, 0.2027, 0.651], ["Al", "4a", 0, 0.4491, 0.2654], ["S", "4a", 0, 0.0264, 0.6791], ["S", "4a", 0, 0.2903, 0.0091], ["S", "4a", 0, 0.3255, 0.3072], ["S", "4a", 0, 0.346, 0.6748], ["S", "4a", 0, 0.4928, 0.9143]], "relaxed_in": "r²SCAN+rVV10", "starting_structure": "a calculated one from the Alexandria database"}, "ground_state": {"method": "r²SCAN+rVV10", "program": "dft", "energy_above_hull_meV_per_atom": 33, "magnetic_order": "none"}, "notes_on_the_results": {"notes": ["Those differ slightly, which adds to the error of any difference between the runs, and can by itself fail a check.", "The field's k-mesh was a little too coarse. So HSE06's response is corrected by two thirds of the change that r²SCAN shows from that mesh to a converged one, since HSE06's electronic permittivity changed by about that share in our tests. Uncorrected, the mean electronic permittivity is 5.52.", "The remaining notes are on the crystal's structure and ground state.", "The crystal lies 33 meV per atom above another structure of this formula, one built by analogy with a form of Ba₂BiGaS₅, in space group Pnma."]}, "run_times": {"this_property": ["HSE06 single point (18 atoms, 10 k-points): 11 s on 16 vCPUs (AMD EPYC).", "HSE06 DFPT permittivity and Born charges with their ground state (18 atoms, 10 k-points): 7.4 min on 32 vCPUs (AMD EPYC).", "r²SCAN DFPT permittivity and Born charges with their ground state (18 atoms, 10 k-points): 65 s on 16 vCPUs (Intel Xeon).", "r²SCAN DFPT permittivity and Born charges with their ground state (18 atoms, 40 k-points, further k-points of its own for the field's response): 52 s on 16 vCPUs (Intel Xeon).", "Together these used 4.5 vCPU-hours."]}}